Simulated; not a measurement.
{"formula": "C16H11ClOSe", "space_group": "P-1", "property": "refractive index and optical absorption", "method": {"name": "r²SCAN+rVV10 by independent particles, moved to HSE06's gap, without excitons, local fields, phonons or spin–orbit coupling", "program": "dft", "known_error": "In our tests on three crystals of molecules or rare-gas atoms the refractive index was 6 to 9% too high, partly because their relaxed cells are denser than the measured ones."}, "notes": ["Local fields, which are strong in a molecule or a molecular ion, would lower the index most along its bonds, and can halve the birefringence, though they hardly changed a carbonate's.", "The onsets rest on HSE06's gap, which is too narrow in such crystals, and leave out excitons, which lower a real edge and so take back much of that error, or reverse it. In our two tests, that gap lay 0.3 and 0.4 eV above the measured edge of absorption.", "The remaining notes are on the crystal's structure and ground state.", "In a crystal of molecules, the gap in r²SCAN+rVV10 was typically 35 to 45% narrower than by G₀W₀ in our tests."], "values": {"refractive_index_at_long_wavelengths": 1.9, "electronic_permittivity": 3.63, "refractive_index_at_589_nm": 1.98, "refractive_index_at_589_nm_by_polarisation": {"at 36° from a": 1.82, "at 45° from c": 1.95, "at 34° from b": 2.16}, "birefringence_at_long_wavelengths": 0.292, "birefringence_at_589_nm": 0.339, "abbe_number": 15, "onset_of_direct_absorption_at_1_per_μm_eV": 3.75, "onset_above_band_gap_eV": 0.08, "onset_of_direct_absorption_at_10_per_μm_eV": 3.75, "direct_absorption_at_589_nm_per_μm": 0, "efficiency_of_an_ideal_solar_cell_0.5_μm_thick_by_direct_absorption_percent": 0.4}, "structure": {"cell": {"a": 7.537, "b": 9.158, "c": 9.809, "alpha": 84.48, "beta": 73.27, "gamma": 82.97}, "sites": [["C", "2i", 0.0485, 0.2839, 0.4293], ["C", "2i", 0.0742, 0.8991, 0.6704], ["C", "2i", 0.0946, 0.0135, 0.3072], ["C", "2i", 0.0949, 0.7638, 0.6115], ["C", "2i", 0.1781, 0.2931, 0.8847], ["C", "2i", 0.1903, 0.3418, 1.0094], ["C", "2i", 0.2179, 0.1973, 0.4077], ["C", "2i", 0.2183, 0.385, 0.758], ["C", "2i", 0.2386, 0.0637, 0.3462], ["C", "2i", 0.2438, 0.4836, 0.0135], ["C", "2i", 0.2618, 0.534, 0.1399], ["C", "2i", 0.2688, 0.523, 0.7606], ["C", "2i", 0.2848, 0.578, 0.8858], ["C", "2i", 0.3158, 0.6712, 0.1418], ["C", "2i", 0.3407, 0.7186, 0.8911], ["C", "2i", 0.355, 0.7647, 0.0164], ["H", "2i", 0.0301, 0.3884, 0.4773], ["H", "2i", 0.113, 0.9074, 0.2622], ["H", "2i", 0.1355, 0.1844, 0.8834], ["H", "2i", 0.1596, 0.2717, 0.1072], ["H", "2i", 0.1885, 0.9387, 0.6979], ["H", "2i", 0.2093, 0.3487, 0.6583], ["H", "2i", 0.2356, 0.462, 0.2363], ["H", "2i", 0.3314, 0.2347, 0.4377], ["H", "2i", 0.3338, 0.704, 0.2397], ["H", "2i", 0.3777, 0.79, 0.7945], ["H", "2i", 0.4013, 0.8721, 0.0178], ["O", "2i", 0.3098, 0.5241, 0.4658], ["Se", "2i", 0.3328, 0.64, 0.5786], ["Cl", "2i", 0.4498, 0.9536, 0.3199]], "relaxed_in": "r²SCAN+rVV10", "starting_structure": "a measured one from the Crystallography Open Database"}, "ground_state": {"method": "r²SCAN+rVV10", "program": "dft", "energy_above_hull_meV_per_atom": 254, "magnetic_order": "none"}, "notes_on_the_results": {"notes": ["Every transition is moved up by 0.67 eV, which makes the least direct gap 3.75 eV, as in HSE06. The band gap in HSE06 is 3.67 eV, and without phonons nothing is absorbed between the two.", "The transition across r²SCAN+rVV10's least direct gap, at Γ, is weak: its Kane energy 2|p|²/m is 0.68 eV, as a mean over polarisations. The first transition at that point whose mean Kane energy is 1 eV or more lies 0.96 eV higher. But absorption is strong just above that gap, so the transition across the least direct gap doesn't describe the edge.", "Some polarisation reaches 1 per μm at 3.75 eV, and at 4.15 eV all of them do, a spread of 0.40 eV. The first polarisation lies at 40° from c and the last at 33° from a, 86° apart.", "Up to 11 eV, the mean ε₂, smoothed by 0.1 eV, has 5 peaks, of which the lowest in energy and the most prominent are 1.8 at 3.9 eV, 7.1 at 4.9 eV, 5.5 at 5.8 eV and 1.7 at 7.7 eV.", "The remaining notes are on the crystal's structure and ground state.", "Its volume ends 6% smaller than in the measured structure from which it began. The calculation leaves out thermal and zero-point expansion."]}, "run_times": {"this_property": ["HSE06 single point with band energies (60 atoms, 12 k-points, bands at 7 k-points): 43 s on 32 vCPUs (Intel Xeon).", "r²SCAN+rVV10 single point with independent-particle optics (60 atoms, 36 k-points, 255 bands, k·p interpolation between the k-points): 99 s on 16 vCPUs (Intel Xeon).", "r²SCAN+rVV10 single point with independent-particle optics (60 atoms, 36 k-points, 1 k-point for the optics, 86 empty bands): 79 s on 16 vCPUs (Intel Xeon).", "Together these used 70 vCPU-minutes."]}}